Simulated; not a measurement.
{"formula": "Ti2SbSe2", "space_group": "R-3m", "property": "Mössbauer parameters", "of": {"nucleus": "121Sb"}, "method": {"name": "r²SCAN+rVV10", "program": "dft", "known_error": "In our tests its isomer shifts missed 16 measured ones by 0.5 mm/s on average, and its quadrupole couplings missed 83 measured ones of various elements, three of them Sb's, by 10% in the median."}, "notes": ["The parameters are for atoms at rest. Velocities are for the γ ray of 37.13 keV. The coupling is eQVzz, for the ground level's tabulated quadrupole moment Q of −543 mb (Stone, IAEA, INDC(NDS)-0833, 2021).", "The hyperfine field rests on the calculated magnetic order, leaves out its orbital and dipolar parts, and isn't given as a value. At Sb in Pd₂MnSb it was 15% too large (Phys. Rev. C 13, OSTI 7362589).", "The isomer shift is against InSb, from the density at the nucleus by a straight line that is fitted to the measured shifts of 16 sites. In our tests that line put InSb itself at +0.47 mm/s, and not at zero. How well it ranks similar crystals hasn't been tested.", "Spin–orbit coupling is left out, which can move the gradients at and beside Sb. In our tests it moved some heavy elements' by next to nothing, and Bi's in Bi₂Se₃ by over half.", "The gradients are those of the magnetic state, whose order, uneven filling of the orbitals or slight distortion can give a site a gradient or an asymmetry that the structure's symmetry forbids.", "The remaining notes are on the crystal's structure and ground state.", "r²SCAN+rVV10 can give a metal moments that are too large, or that the real one lacks, and can choose the wrong order."], "caution": "The crystal's structure or ground state is in some doubt; see the notes after the results.", "structure": {"cell": {"a": 3.658, "c": 28.868}, "sites": [["Ti", "6c", 0, 0, 0.3996], ["Sb", "3a", 0, 0, 0], ["Se", "6c", 0, 0, 0.2195]], "relaxed_in": "r²SCAN+rVV10", "starting_structure": "a guess, made by putting other elements into a structure that a learned potential had relaxed, and scaling its cell"}, "values": {"sites": {"Sb": {"isomer_shift_mm_per_s": 0.91, "quadrupole_coupling_mm_per_s": 6.51, "Vzz_1e21_V_per_m2": -14.9, "asymmetry": 0, "Vzz_axis": "along c", "contact_hyperfine_field_T": null}}}, "ground_state": {"method": "r²SCAN+rVV10", "program": "dft", "energy_above_hull_meV_per_atom": 153, "magnetic_order": "antiferromagnetic", "kind_of_order_is_decided_in_this_method": false}, "notes_on_the_results": {"notes": ["At Sb the calculation gives a contact hyperfine field of size 13.5 T.", "By Löwdin's projections, Sb's valence shell holds 1.64 s and 3.88 p electrons, of which the p orbital along the axis of Vzz holds 1.40 electrons, and the two across it 1.24 each on average. These counts move charge from anions to cations, so they compare only between sites with like neighbours, and to about 0.03 electron. In our tests an imbalance of under 0.2 electron followed the gradient poorly. In a few test crystals an s electron was worth about −19 mm/s of shift, and a p electron +1.", "The remaining notes are on the crystal's structure and ground state.", "The crystal's relaxation moved far from the starting structure.", "The magnetic order is undecided, since the lowest states are too close to rank with confidence."]}, "run_times": {"this_property": ["r²SCAN+rVV10 single point with electric field gradients, 2 runs (10 atoms, spin-polarised): 57 s (1,323 k-points) and 85 s (1,936 k-points) on 16 vCPUs (Intel Xeon).", "r²SCAN+rVV10 single point (10 atoms, 392 k-points, spin-polarised): 15 s on 16 vCPUs (AMD EPYC).", "Together these used 42 vCPU-minutes."]}}